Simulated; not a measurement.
{"reaction": "SnCl3(O2CH) → SnCl3 + O2CH", "what": "Loss of O2CH from trichloro(formato)tin as a radical, in the gas", "ligands": {"O2CH": "formato"}, "about": "Each species is calculated as one uncharged molecule in vacuum, in its lowest form found, whatever its form in a real solid, liquid or vapour. Molecules are chosen to fill series, and some have never been made.", "series": ["Loss of O2CH from MCl3(O2CH) as a radical, in the gas", "Loss of X from SnCl3X as a radical, in the gas"], "method": {"program": "The DFT code, in Gaussian basis sets, with all electrons and scalar relativity (X2C).", "structures": "Shapes, conformers and spins were searched with the learned potential OrbMol-v2. The lowest few of each spin were then relaxed in PBE0-D3(BJ), which also gave the harmonic vibrations. That used x2c-TZVPPall on C and H, and the energies' basis on other atoms.", "energies": "Single points on those structures, each with a search for lower electronic states, in x2c-TZVPPall (quadruple zeta from K on) with added diffuse functions, and with no counterpoise correction. Open shells are unrestricted, and so is a singlet where that lowers it. Each species has the spin that is lowest in ωB97M-V, which is the main method. ωB97M(2) is a double hybrid.", "CCSD(T)": "On restricted Hartree–Fock orbitals, in x2c-TZVPPall, plus MP2's change on going to x2c-QZVPPall with added diffuse functions. Hf to Hg instead have cc-pwCVTZ-PP and cc-pwCVQZ-PP, with core potentials. The valence is correlated, with any shells just under it, and the rest is frozen. It isn't extrapolated to a complete basis. Where CCSD(T)'s reference wasn't Hartree–Fock's lowest determinant, both runs of MP2 kept that reference, by maximum overlap. ", "thermal_terms": "An ideal gas at 1 bar, of rigid rotors with PBE0-D3(BJ)'s unscaled harmonic vibrations. The entropy of modes under about 100 cm⁻¹ is damped by Grimme's formula. Only one conformer counts, so entropies and free energies of floppy molecules are rough. All the methods share these terms, and the spin–orbit shift.", "charges_and_bond_orders": "Intrinsic charges and spin populations come from the DFT code's own form of intrinsic atomic orbitals, and bond orders are Wiberg–Mayer indices in similar orbitals.", "spin_orbit_coupling": "Its shift is that of self-consistent two-component PBE0, in a triple-zeta basis with spin–orbit core potentials on heavy atoms. A light degenerate radical has its first-order lowering instead, and a free F, Cl or Br atom has its hydride's shift plus that lowering (an atom's from the DFT code's built-in PBE atom)."}, "check_against_measurements": "This reaction counts as unchecked, as the check had too few cases like it. On 36 measured main-group bond enthalpies (nearly all to H, halogens or alkyls, and none of them to Ga or In), ωB97M-V is off by a mean of 10 kJ/mol (3.1%), and passes the marks that were set beforehand.", "check_of_the_search": "Of 139 random reactions that were searched again, with 2.5 times the effort and other random starts, 0 of 263 species and 2 of 32 saddles came out over 4 kJ/mol lower. The largest fall in a barrier was 41 kJ/mol (13%). The reaction enthalpies moved by a mean of 0.1 kJ/mol (0.04%). That leaves out 1 whose repeat hadn't ended.", "doubts": ["Some of these results are doubtful; see the notes after them."], "products_less_reactants": {"enthalpy_at_298_K_kJ_per_mol": {"ωB97M-V": 355.0, "PBE0-D3(BJ)": 323.7, "r²SCAN-D4": 309.5, "ωB97M(2)": 362.4, "CCSD(T)": 361.8}, "agreement": "The 5 values agree on its sign. They span 53 kJ/mol, or 15% of ωB97M-V's.", "its_parts_kJ_per_mol": {"ωB97M-V electronic energy": 374.2, "spin–orbit shift": -0.3, "PBE0-D3(BJ) zero-point energy": -21.1, "heating to 298 K": 2.2}, "PBE0-D3(BJ)_entropy_at_298_K_J_per_mol_K": 181, "ωB97M-V_Gibbs_energy_at_1_bar_kJ_per_mol": {"298 K": 301, "500 K": 263, "700 K": 226}, "D3(BJ)_dispersion's_part_of_PBE0's_value_kJ_per_mol": 9.1}, "the_broken_bond_in_PBE0-D3(BJ)": {"ligand": "O2CH", "binds": "by 2 of its 2 possible donor atoms", "distances_Å": {"Sn–O": [2.105, 2.305]}, "sum_of_those_bonds'_orders": 0.71, "ligand's_intrinsic_charge_e": -0.42, "ligand's_Bader_charge_e": -0.61, "electronic_energy_to_part_the_unrelaxed_fragments_kJ_per_mol": 360, "their_relaxation_afterwards_kJ_per_mol": {"the rest": -6, "the ligand": -12}}, "ceilings_on_the_rate": {"method": "A rough ceiling, as no path was searched: the equilibrium constant, times the rate at which the two products would rejoin if every collision of hard spheres 5 Å across did so, and at most kT/h. A barrier to rejoining, a change of spin or the need to line up makes the real rate lower, perhaps by powers of ten. It's the forward rate alone, in the high-pressure limit, so a small molecule at a reactor's pressure can be far slower, and a surface far faster. The rates aren't checked against measurements, and an error of 10 kJ/mol changes one 8-fold at 300 °C. The methods share their entropies, whose error can be tenfold too, and isn't in the spread.", "200 °C": {"log10_of_the_rate_per_s": {"ωB97M-V": -19.8, "PBE0-D3(BJ)": -16.4, "r²SCAN-D4": -14.8, "ωB97M(2)": -20.7, "CCSD(T)": -20.6}, "spread_across_methods_in_powers_of_ten": 5.8, "in_ωB97M-V": {"set_by": "the products' parting", "ΔH_kJ_per_mol": 354, "log10_of_the_prefactor_of_exp(−ΔH/RT)_per_s": 19.3}}, "300 °C": {"log10_of_the_rate_per_s": {"ωB97M-V": -13.0, "PBE0-D3(BJ)": -10.1, "r²SCAN-D4": -8.9, "ωB97M(2)": -13.7, "CCSD(T)": -13.6}, "spread_across_methods_in_powers_of_ten": 4.8, "in_ωB97M-V": {"set_by": "the products' parting", "ΔH_kJ_per_mol": 354, "log10_of_the_prefactor_of_exp(−ΔH/RT)_per_s": 19.2}}, "400 °C": {"log10_of_the_rate_per_s": {"ωB97M-V": -8.2, "PBE0-D3(BJ)": -5.8, "r²SCAN-D4": -4.7, "ωB97M(2)": -8.8, "CCSD(T)": -8.7}, "spread_across_methods_in_powers_of_ten": 4.1, "in_ωB97M-V": {"set_by": "the products' parting", "ΔH_kJ_per_mol": 353, "log10_of_the_prefactor_of_exp(−ΔH/RT)_per_s": 19.2}}}, "species": [{"species": "SnCl3(O2CH)", "name": "trichloro(formato)tin", "formula": "CHCl3O2Sn", "spin": "singlet", "starts_relaxed": {"by the learned potential": 24, "by DFT, until clearly higher": 3}, "in_PBE0-D3(BJ)": {"bonds_to_the_centre": [{"ligand": "Cl", "count": 2, "distances_Å": {"Sn–Cl": 2.292}, "bond_order": 0.86, "relaxed_force_constant_N_per_m": 244, "ligand's_intrinsic_charge_e": -0.33}, {"ligand": "Cl", "count": 1, "distances_Å": {"Sn–Cl": 2.307}, "bond_order": 0.82, "relaxed_force_constant_N_per_m": 234, "ligand's_intrinsic_charge_e": -0.35}, {"ligand": "O2CH", "count": 1, "binds": "by 2 of its 2 possible donor atoms", "distances_Å": {"Sn–O": [2.105, 2.305]}, "sum_of_those_bonds'_orders": 0.71, "ligand's_intrinsic_charge_e": -0.42}], "angles_degrees": {"Cl–Sn–Cl": [104, 117], "Cl–Sn–O": [90, 94, 116, 153], "O–Sn–O": [59]}, "centre's_charge_e": {"intrinsic": 1.43, "Bader": 2.2}, "dipole_moment_D": 2.75, "highest_filled_level_eV": -9.34, "orbital_gap_eV": 6.48, "zero_point_energy_kJ_per_mol": 72.9, "entropy_at_298_K_J_per_mol_K": 414, "strongest_harmonic_infrared_bands_[cm⁻¹,km/mol]": [[386, 75], [411, 112], [1292, 58], [1394, 108], [1647, 251]], "atoms_Å": "Sn 0.000 0.000 0.000; Cl 0.453 -2.098 -0.805; Cl -0.936 1.497 -1.463; Cl 2.077 0.888 0.468; O -0.654 0.113 1.998; C -1.810 -0.376 1.757; O -2.111 -0.703 0.604; H -2.506 -0.491 2.593"}}, {"species": "SnCl3", "name": "tin trichloride", "formula": "Cl3Sn", "spin": "doublet", "⟨S²⟩_in_ωB97M-V": 0.755, "starts_relaxed": {"by the learned potential": 16, "by DFT, until clearly higher": 3}, "in_PBE0-D3(BJ)": {"bonds_to_the_centre": [{"ligand": "Cl", "count": 3, "distances_Å": {"Sn–Cl": 2.331}, "bond_order": 0.89, "relaxed_force_constant_N_per_m": 207, "ligand's_intrinsic_charge_e": -0.33}], "angles_degrees": {"Cl–Sn–Cl": [108]}, "centre's_charge_e": {"intrinsic": 1.0, "Bader": 1.58}, "centre's_intrinsic_spin_population": 0.59, "dipole_moment_D": 1.97, "highest_filled_level_eV": -7.72, "orbital_gap_eV": 2.65, "zero_point_energy_kJ_per_mol": 8.3, "entropy_at_298_K_J_per_mol_K": 348, "strongest_harmonic_infrared_bands_[cm⁻¹,km/mol]": [[118, 6], [345, 10], [366, 146]], "atoms_Å": "Sn 0.000 0.000 0.000; Cl -1.473 1.237 1.317; Cl 0.089 1.012 -2.099; Cl 2.119 0.175 0.958"}}, {"species": "O2CH", "name": "the neutral radical of the formato ligand", "formula": "CHO2", "smiles": "[O]C=O", "spin": "doublet", "⟨S²⟩_in_ωB97M-V": 0.756}], "notes_on_the_results": {"doubts": ["CCSD(T) is unsure for O2CH, whose T1 diagnostic is 0.050.", "The DFT code warned of O2CH in CCSD(T) (other roots, reference not lowest), so that method's value is less sure."]}, "run_times": ["search over shapes, conformers and spins, with the learned potential OrbMol-v2, 3 runs (4 to 8 atoms): 10 to 39 s each on 4 vCPUs (AMD EPYC).", "PBE0-D3(BJ) relaxations and vibrations, in the DFT code, 3 runs (4 to 8 atoms): 54 to 617 s each on 4 vCPUs (AMD EPYC).", "single points in four functionals, with PBE0's charges and bond orders, in the DFT code, 3 runs (4 to 8 atoms): 21 to 89 s each on 4 vCPUs (AMD EPYC).", "PBE0 single points without and with spin–orbit coupling, in the DFT code, 3 runs (4 to 8 atoms): 15 to 43 s each on 4 vCPUs (AMD EPYC).", "CCSD(T) in a triple-zeta basis, and MP2 in a quadruple-zeta one, in the DFT code (8 atoms): 60 s on 16 vCPUs (AMD EPYC).", "CCSD(T) in a triple-zeta basis, and MP2 in a quadruple-zeta one, in the DFT code (4 atoms): 57 s on 8 vCPUs (AMD EPYC).", "CCSD(T) in a triple-zeta basis, and MP2 in a quadruple-zeta one, in the DFT code, 2 runs (4 atoms): 28 to 47 s each on 4 vCPUs (AMD EPYC, Intel Xeon).", "PBE0-D3(BJ) single points of the two unrelaxed fragments, in the DFT code (4 atoms): 11 s on 4 vCPUs (AMD EPYC)."]}